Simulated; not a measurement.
{"formula": "Sc5Se6", "space_group": "C2/m", "property": "Bader charges", "method": {"name": "r²SCAN, with Bader's analysis of the density", "program": "our DFT code", "known_error": "In our tests on over 100 crystals, our DFT code's and VASP's mean charges of an element differed by 0.01 e in the median, and by about 0.3 e at most, in perchlorates, where our DFT code's match a calculation with all the electrons."}, "notes": ["A Bader charge is not an oxidation state: in a salt it's usually smaller, and in an alloy it also counts how the atoms share the space.", "Our own script averages the atoms' charges, and gives any maximum of the density on a bond between two like atoms of a non-metal or metalloid to those atoms.", "Electrons between the atoms, as in an electride, count as an atom's unless the density has a maximum there."], "values": {"mean_charges_e": {"Sc": 1.67, "Se": -1.39}, "mean_basin_volumes_Å3": {"Sc": 11.2, "Se": 30.7}}, "structure": {"cell": {"a": 6.651, "b": 11.497, "c": 6.654, "beta": 109.53}, "sites": [["Sc", "2a", 0, 0, 0], ["Sc", "4g", 0, 0.3354, 0], ["Sc", "4h", 0, 0.1648, 0.5], ["Se", "4i", 0.2521, 0, 0.7463], ["Se", "8j", 0.2486, 0.3341, 0.7491]], "relaxed_in": "r²SCAN", "starting_structure": "a calculated one from the Alexandria database"}, "ground_state": {"method": "r²SCAN", "program": "our DFT code", "energy_above_hull_meV_per_atom": 0, "magnetic_order": "none"}, "run_times": {"this_property": ["Our DFT code, r²SCAN single point with Bader charges (11 atoms, 448 k-points): 15 s on 16 vCPUs (AMD EPYC)."]}}